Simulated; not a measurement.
{"material": "amorphous SiO₂/largely crystalline HfO₂ with an oxide layer of 50% Ac and 50% Ce, at 3.6×10¹⁴ cations/cm²", "family": "thinner and thicker dipole layers between amorphous silica and largely crystalline hafnia", "design": {"dopant": "Ce", "codopant": "Ac", "share": 50, "cations": 4}, "added_cations_1e14_per_cm2": {"Ac": 1.81, "Ce": 1.81}, "method": "Learned potentials made this structure. NEP89 quenched the two films, and PET-MAD relaxed them, and then, with every mass set to 25 u, melted the middle of the stack at 5000 K, held it at 3200 K for 4.5 ps, cooled it to 1400 K in 9 ps and then to 100 K, and relaxed it. r²SCAN at 500 eV (PAW, Γ point, dipole correction) then relaxed it for up to 12 steps, towards 0.12 eV/Å. Atoms tagged 0 stayed where the potentials put them, and those tagged 2 moved as one body. The undoped stacks' and crystalline oxides' values were calculated beforehand in the DFT code, with the same PAW files. A threshold shift is the vacuum step of a blank, which is the same stack with a layer of HfO₂, less this stack's. The blank's layer has as many cations as this one. What HSE06 adds to the blank is taken from a blank with eight. No cell was tested for whether bonds still join the silica to the hafnia.", "check_against_measurements": "At this dose the method failed its check. With La, Al and Y, mean shifts from the blank were 0.165 V off, where predicting no shift gives 0.166, though the three came out in the measured order. From the stack with no layer, which wasn't the check's zero, they were 0.05 V off. The measured values were interpolated or scaled from other doses, and the other elements and quantities are unchecked at this one. No measured shift was compared for Ac. No measured shift was compared for Ce.", "limits": "There is no silicon channel, gate metal or fixed charge, and the layer was put at the interface by hand. The potentials have no explicit long-range electrostatics. PET-MAD's energies favour large dipoles more than r²SCAN's do, so it probably exaggerates differences between layers. The slab's free faces can set its gap. The melt's height is fixed by an assumed volume for each oxide, which the added thickness mostly repeats.", "note": "This is one small glass. Its step scatters from glass to glass by 0.6 to 1.2 V, depending on the layer, so only the mean of many is a prediction. A state's shares are as the DFT code divides it among the atoms, and another division would give other shares.", "zero_of_the_shifts": "The blank only adds HfO₂ to HfO₂, which should shift nothing, yet its vacuum step lies 0.21 ± 0.05 V from that of the stack with no layer, for an unknown cause. So the zero of these shifts is unsure by about that much, and those from the blank were mostly more negative than the measured ones.", "threshold_shift_of_all_cells_V": {"mean": -0.385, "standard_error": 0.079, "cells": 124, "mean_from_the_stack_with_no_layer": -0.179}, "r2SCAN": {"vacuum_step_hafnia_less_silica_eV": -0.241, "slab_gap_eV": 1.489, "highest_filled_state_shares": {"Si": 0.0, "O": 0.95, "Hf": 0.04, "Ac": 0.0, "Ce": 0.01}, "lowest_empty_state_shares": {"Si": 0.0, "O": 0.04, "Hf": 0.0, "Ac": 0.0, "Ce": 0.96}, "threshold_shift_V": -1.018, "largest_force_left_eV_per_angstrom": 0.118, "dopants": {"Ac": {"effective_coordination_number": 6.16, "oxygen_bond_angstrom": 2.54, "share_of_its_oxygens_on_Si": 0.38, "share_of_its_oxygens_on_Hf": 0.62}, "Ce": {"effective_coordination_number": 4.38, "oxygen_bond_angstrom": 2.214, "share_of_its_oxygens_on_Si": 0.18, "share_of_its_oxygens_on_Hf": 0.82}}, "Si_O_Si_bridges": 46, "oxygens_on_one_Si": 4, "O_O_bonds": 0}, "structure_from_the_learned_potentials": {"cell_angstrom": [10.5, 10.5, 28.0], "elements": "Si O Si O O O O O O Si O O O O Si Si O Si O Si O O O O Si O Si Si O O Si O O Si Si Si O O O Si O Si O O O Si Si Si Si O O O O O O O O O O O Si Si O O Si O O Si O O O O O O O Hf Hf O O Hf O O O Hf O O Hf O Hf O O Hf O Hf O O Hf Hf O O Hf O O Hf O O O O Hf Hf Hf O O O O O Hf O Hf O O O O O O O O Hf Hf O O O Hf Hf Hf O O O O O O Hf Hf O O Ac O O O O Ce Ac Ce O O", "tags": "00010100001101010001111001111001111101100101001000011001000111011110001111212111112121212121211111221211212122221112212222211211122122121222122211111111111", "positions_angstrom": [[9.522, 5.212, 6.407], [1.116, 10.161, 7.617], [8.882, 2.516, 6.4], [1.649, 9.774, 11.711], [2.77, 6.05, 5.574], [8.211, 3.254, 12.315], [8.828, 3.955, 5.623], [6.67, 3.954, 8.973], [2.35, 8.626, 5.692], [1.227, 9.735, 6.028], [9.869, 8.059, 12.393], [9.642, 5.511, 12.314], [7.623, 1.512, 6.133], [4.606, 8.168, 10.185], [9.323, 7.994, 6.347], [3.373, 4.417, 9.143], [2.025, 3.406, 5.312], [4.542, 7.228, 8.858], [2.175, 1.933, 7.363], [2.774, 0.263, 11.063], [8.336, 1.061, 10.854], [0.776, 1.8, 9.549], [2.472, 1.792, 11.517], [5.944, 7.46, 8.039], [6.15, 8.318, 6.659], [4.247, 10.289, 11.586], [8.87, 6.869, 11.799], [9.941, 7.97, 9.459], [2.812, 0.223, 9.445], [8.635, 5.38, 7.775], [1.447, 2.0, 5.905], [6.714, 9.678, 10.287], [6.109, 2.251, 10.931], [6.668, 7.694, 13.675], [9.436, 4.035, 11.651], [1.425, 2.761, 10.724], [1.71, 0.561, 5.185], [4.246, 3.092, 9.386], [5.846, 8.746, 12.619], [3.375, 7.465, 6.143], [9.518, 6.581, 5.564], [7.375, 1.915, 11.909], [7.717, 8.217, 6.239], [4.229, 5.753, 9.489], [3.365, 7.484, 7.768], [2.111, 4.739, 6.288], [0.982, 8.266, 11.869], [8.258, 4.146, 8.75], [6.875, 0.624, 7.299], [3.033, 4.495, 7.584], [9.944, 7.774, 7.853], [6.904, 1.328, 13.318], [0.306, 3.207, 11.785], [5.924, 9.937, 6.751], [8.842, 2.826, 7.998], [9.475, 9.451, 9.931], [4.935, 7.755, 5.688], [0.576, 4.932, 6.787], [10.242, 9.147, 5.658], [0.841, 7.729, 10.293], [8.137, 10.334, 9.802], [5.779, 2.675, 9.41], [5.98, 1.523, 8.292], [8.828, 7.001, 10.189], [5.418, 9.21, 11.124], [9.088, 4.279, 10.106], [7.913, 8.292, 14.523], [1.67, 0.915, 8.515], [10.326, 1.927, 6.028], [8.086, 10.448, 8.144], [2.077, 4.116, 10.09], [1.79, 7.602, 13.074], [1.381, 8.812, 18.394], [9.774, 3.842, 17.723], [1.483, 4.702, 22.811], [1.393, 10.05, 16.707], [8.488, 6.147, 21.281], [1.53, 1.082, 19.232], [8.582, 6.291, 19.152], [1.481, 4.876, 17.367], [8.68, 5.578, 15.371], [6.838, 6.806, 17.175], [6.731, 2.312, 20.805], [10.326, 2.152, 18.653], [1.476, 2.259, 22.748], [5.335, 10.459, 15.338], [3.232, 3.555, 22.387], [1.476, 3.538, 18.867], [6.733, 3.562, 22.391], [6.847, 4.086, 18.053], [4.986, 9.953, 22.807], [3.126, 2.341, 18.731], [10.23, 7.554, 20.79], [3.189, 7.585, 18.56], [10.437, 0.869, 17.071], [1.52, 6.307, 19.164], [10.276, 7.62, 18.717], [4.732, 10.405, 17.297], [6.736, 10.281, 20.994], [8.489, 9.959, 22.805], [6.768, 2.121, 18.306], [3.236, 5.026, 20.995], [4.872, 6.364, 19.028], [6.71, 8.079, 18.691], [10.232, 10.281, 20.984], [3.355, 3.72, 17.201], [3.231, 2.304, 20.799], [1.309, 3.877, 15.619], [4.986, 0.896, 21.285], [10.236, 8.808, 22.373], [1.484, 0.893, 21.273], [10.225, 2.308, 20.794], [0.104, 8.821, 15.714], [8.71, 8.73, 18.261], [4.764, 8.887, 18.754], [8.484, 2.266, 22.757], [4.986, 6.144, 21.284], [10.396, 6.367, 17.086], [3.237, 8.807, 22.377], [6.746, 7.56, 20.799], [3.24, 7.553, 20.795], [3.238, 10.277, 20.987], [4.98, 4.705, 22.815], [2.971, 6.314, 16.956], [8.499, 1.349, 19.111], [1.485, 7.511, 22.743], [4.931, 1.23, 19.18], [8.404, 5.245, 17.401], [5.952, 2.086, 15.04], [8.496, 7.516, 22.756], [6.735, 5.032, 21.002], [6.658, 9.996, 17.751], [8.484, 0.9, 21.279], [1.485, 6.139, 21.277], [2.571, 2.322, 15.479], [4.979, 2.262, 22.761], [2.858, 1.076, 17.161], [4.991, 7.512, 22.754], [8.485, 4.71, 22.812], [10.235, 5.026, 20.991], [5.948, 4.128, 15.375], [6.741, 8.809, 22.383], [10.231, 3.556, 22.383], [1.487, 9.953, 22.798], [7.589, 1.86, 16.389], [3.658, 9.012, 14.192], [5.202, 1.944, 16.966], [1.964, 0.442, 14.914], [3.294, 9.004, 16.626], [4.082, 2.444, 14.34], [10.004, 6.93, 14.82], [8.391, 10.135, 16.125], [5.112, 5.36, 16.705], [7.423, 6.804, 12.486], [5.411, 7.19, 14.543]]}, "structure_after_r2SCAN": {"cell_angstrom": [10.5, 10.5, 28.0], "elements": "Si O Si O O O O O O Si O O O O Si Si O Si O Si O O O O Si O Si Si O O Si O O Si Si Si O O O Si O Si O O O Si Si Si Si O O O O O O O O O O O Si Si O O Si O O Si O O O O O O O Hf Hf O O Hf O O O Hf O O Hf O Hf O O Hf O Hf O O Hf Hf O O Hf O O Hf O O O O Hf Hf Hf O O O O O Hf O Hf O O O O O O O O Hf Hf O O O Hf Hf Hf O O O O O O Hf Hf O O Ac O O O O Ce Ac Ce O O", "tags": "00010100001101010001111001111001111101100101001000011001000111011110001111212111112121212121211111221211212122221112212222211211122122121222122211111111111", "positions_angstrom": [[9.522, 5.212, 6.407], [1.116, 10.161, 7.617], [8.882, 2.516, 6.4], [1.735, 9.64, 11.682], [2.77, 6.05, 5.574], [8.215, 3.242, 12.297], [8.828, 3.955, 5.623], [6.67, 3.954, 8.973], [2.35, 8.626, 5.692], [1.227, 9.735, 6.028], [9.844, 8.051, 12.271], [9.677, 5.516, 12.235], [7.623, 1.512, 6.133], [4.608, 8.197, 10.153], [9.323, 7.994, 6.347], [3.374, 4.409, 9.148], [2.025, 3.406, 5.312], [4.542, 7.228, 8.858], [2.175, 1.933, 7.363], [2.801, 0.216, 11.058], [8.412, 1.109, 10.749], [0.767, 1.796, 9.536], [2.432, 1.726, 11.527], [5.944, 7.46, 8.039], [6.15, 8.318, 6.659], [4.298, 10.296, 11.552], [8.849, 6.836, 11.706], [9.946, 7.959, 9.44], [2.815, 0.221, 9.437], [8.635, 5.38, 7.775], [1.447, 2.0, 5.905], [6.771, 9.68, 10.297], [6.14, 2.226, 10.917], [6.677, 7.514, 13.545], [9.442, 4.019, 11.639], [1.423, 2.73, 10.726], [1.71, 0.561, 5.185], [4.257, 3.092, 9.385], [5.858, 8.636, 12.554], [3.375, 7.465, 6.143], [9.518, 6.581, 5.564], [7.441, 1.882, 11.844], [7.717, 8.217, 6.239], [4.217, 5.758, 9.492], [3.365, 7.484, 7.768], [2.111, 4.739, 6.288], [0.972, 8.174, 11.789], [8.258, 4.146, 8.75], [6.875, 0.624, 7.299], [3.033, 4.495, 7.584], [9.944, 7.774, 7.853], [7.052, 1.142, 13.191], [0.307, 3.186, 11.783], [5.924, 9.937, 6.751], [8.842, 2.826, 7.998], [9.521, 9.45, 9.909], [4.935, 7.755, 5.688], [0.576, 4.932, 6.787], [10.242, 9.147, 5.658], [0.857, 7.668, 10.215], [8.183, 10.331, 9.784], [5.788, 2.672, 9.415], [5.98, 1.523, 8.292], [8.812, 6.988, 10.103], [5.457, 9.208, 11.102], [9.1, 4.262, 10.091], [7.965, 8.091, 14.332], [1.67, 0.915, 8.515], [10.326, 1.927, 6.028], [8.086, 10.448, 8.144], [2.084, 4.084, 10.093], [1.702, 7.383, 12.957], [1.494, 8.574, 18.167], [9.902, 3.676, 17.416], [1.587, 4.419, 22.434], [1.504, 9.927, 16.602], [8.592, 5.864, 20.904], [1.644, 0.791, 18.794], [8.675, 6.101, 18.778], [1.564, 4.634, 17.027], [8.766, 5.405, 15.053], [6.924, 6.57, 16.898], [6.835, 2.029, 20.428], [10.437, 1.965, 18.305], [1.58, 1.976, 22.372], [5.409, 10.291, 15.098], [3.336, 3.272, 22.011], [1.609, 3.275, 18.526], [6.837, 3.278, 22.015], [6.962, 3.862, 17.782], [5.09, 9.67, 22.431], [3.281, 2.127, 18.342], [10.334, 7.271, 20.413], [3.295, 7.336, 18.205], [10.555, 0.802, 16.656], [1.612, 6.037, 18.793], [10.405, 7.371, 18.361], [4.883, 10.17, 17.029], [6.84, 9.998, 20.618], [8.593, 9.676, 22.429], [6.876, 1.895, 18.042], [3.34, 4.742, 20.619], [4.796, 5.917, 18.632], [6.98, 7.909, 18.336], [10.336, 9.998, 20.607], [3.403, 3.528, 16.82], [3.335, 2.021, 20.423], [1.338, 3.679, 15.268], [5.09, 0.613, 20.909], [10.34, 8.525, 21.997], [1.588, 0.61, 20.896], [10.328, 2.025, 20.417], [0.249, 8.645, 15.541], [8.903, 8.562, 17.876], [4.989, 8.513, 18.368], [8.588, 1.983, 22.38], [5.09, 5.861, 20.907], [10.507, 6.144, 16.732], [3.341, 8.524, 22.001], [6.85, 7.277, 20.422], [3.343, 7.27, 20.418], [3.342, 9.994, 20.61], [5.084, 4.422, 22.439], [3.013, 6.131, 16.556], [8.635, 1.106, 18.751], [1.589, 7.228, 22.366], [5.014, 0.911, 18.852], [8.461, 4.994, 17.051], [5.985, 1.945, 14.832], [8.599, 7.233, 22.379], [6.839, 4.749, 20.625], [6.828, 9.852, 17.45], [8.588, 0.617, 20.902], [1.589, 5.856, 20.9], [2.574, 2.105, 15.117], [5.083, 1.979, 22.384], [3.011, 0.89, 16.778], [5.095, 7.229, 22.377], [8.589, 4.427, 22.436], [10.338, 4.743, 20.615], [6.096, 3.959, 15.099], [6.845, 8.526, 22.007], [10.335, 3.273, 22.007], [1.591, 9.67, 22.422], [7.651, 1.741, 16.115], [3.636, 8.767, 14.038], [5.268, 1.808, 16.756], [2.029, 0.183, 14.649], [3.367, 8.825, 16.441], [4.139, 2.282, 14.074], [10.106, 6.812, 14.618], [8.53, 10.078, 15.751], [5.151, 5.163, 16.43], [7.377, 6.672, 12.296], [5.443, 6.953, 14.39]]}, "run_times": ["melt and quench of 2 cells with the learned potential PET-MAD, 64 runs (155 atoms): 1,849 to 4,348 s each on 4 vCPUs (AMD EPYC, Intel Xeon).", "r²SCAN relaxation, 128 runs (155 atoms): 403 to 8,822 s each on 16 vCPUs (AMD EPYC, Intel Xeon).", "HSE06 single point, 4 runs (155 atoms): 722 to 1,228 s each on 16 vCPUs (AMD EPYC, Intel Xeon)."]}